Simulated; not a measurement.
{"formula": "Zr4Co2Zn5", "space_group": "P2/m", "property": "relaxed structure and formation energy", "method": {"name": "r²SCAN", "program": "dft", "known_error": "On magnetic metals in our tests, it missed measured formation enthalpies by 0.08 eV per atom and volumes by 2% on average. Its competing phases and elements may have used any of our builds. Put on one zero, their energies agreed within 0.13 meV per atom in nine of ten, but about one magnetic run in fifty ended in another state."}, "notes": ["A learned potential took the relaxation's first steps, and DFT finished it. No distortion of lower symmetry was looked for, except any that an order of spins or orbitals brings, so the crystal may be unstable against one.", "The hull is built from a list of measured and predicted phases of these elements, in the same method. Most of those were relaxed by a learned potential and then loosely by DFT, which in a few left the potential's cell as it was.", "In our tests the cohesive energies of 22 transition metals missed by 0.4 eV per atom on average, and a compound carries its elements' errors in proportion.", "The states at the Fermi level are averaged over about 0.1 eV.", "A label such as Zr1 counts that element's sites, in the structure's order.", "The formation energy is relative to ω-Zr (lower in r²SCAN than its usual form), ferromagnetic fcc Co (lower in r²SCAN than its usual form) and hcp Zn.", "Our list of phases has no other structure of this formula, so none was compared.", "r²SCAN puts the magnetic metals Cr, Fe and Co too low in energy beside many of their compounds, so one that has been made can seem unstable, most of all where that element is among its competing phases. In our tests, the formation energies of CoSb, Co₂P, Zr₂Co, HfCo₂, FeGe, FeSi and Cr₃Si lay about 0.1 to 0.2 eV per atom above measured ones, but those of Pt's alloys with Cr or Fe (CrPt₃, FePt, FePt₃ and Fe₃Pt) lay about as far below.", "r²SCAN can give a metal moments that are too large, or that the real one lacks, and can choose the wrong order."], "values": {"formation_energy_eV_per_atom": -0.247, "energy_above_hull_meV_per_atom": 100, "cohesive_energy_eV_per_atom": 3.84, "band_gap_eV": 0.0, "states_at_fermi_level_per_eV_per_atom": 0.62, "unenhanced_sommerfeld_coefficient_mJ_per_K2_per_mol_of_atoms": 1.46, "density_g_per_cm3": 7.17, "volume_Å3_per_atom": 17.05, "magnetic_order": "antiferromagnetic", "kind_of_order_is_decided_in_this_method": true, "net_moment_μB_per_formula_unit": 0.0, "dimensions_of_bonding": 3, "is_polar": false, "nearest_neighbours_Å": {"Zn–Zn": 2.51, "Zr–Co": 2.55, "Co–Zn": 2.59}, "neighbours": {"Zr1": "4 Co (2 at 2.63 and 2 at 2.68 Å), 6 Zn (2 at 2.96, 2 at 3.00 and 2 at 3.03 Å) and 6 Zr at 3.16 to 3.72 Å", "Zr2": "2 Co at 2.55 Å (77° apart), 8 Zn at 2.90 to 3.05 Å and 3 Zr (2 at 3.16 and 1 at 3.29 Å)", "Co": "6 Zr (2 at 2.55, 2 at 2.63 and 2 at 2.68 Å), 1 Co at 2.57 Å and 2 Zn at 2.59 Å", "Zn1": "6 Zn (2 at 2.51, 2 at 2.65 and 2 at 3.16 Å) and 4 Zr at 3.02 Å", "Zn2": "1 Co at 2.59 Å, 4 Zn (2 at 2.65 and 2 at 3.16 Å) and 6 Zr (2 at 2.94, 2 at 2.96 and 2 at 3.03 Å)", "Zn3": "4 Zn (1 at 2.51, 1 at 2.65 and 2 at 3.16 Å), 1 Co at 2.59 Å and 6 Zr (2 at 2.90, 2 at 3.00 and 2 at 3.05 Å)"}, "lowest_mixture_of_other_formulas": [{"formula": "ZrZn2", "space_group": "Fd-3m", "share_of_atoms": 0.682, "formation_energy_eV_per_atom": -0.374, "structure_is_from": "the Materials Project"}, {"formula": "ZrCo", "space_group": "Pm-3m", "share_of_atoms": 0.241, "formation_energy_eV_per_atom": -0.318, "structure_is_from": "the Materials Project"}, {"formula": "Zr6Co23", "space_group": "Fm-3m", "share_of_atoms": 0.077, "formation_energy_eV_per_atom": -0.195, "structure_is_from": "the Materials Project"}], "energy_above_that_mixture_meV_per_atom": 100}, "structure": {"cell": {"a": 6.785, "b": 3.163, "c": 8.755, "beta": 93.14}, "sites": [["Zr", "2m", 0.2606, 0, 0.5498], ["Zr", "2m", 0.3451, 0, 0.1381], ["Co", "2n", 0.4364, 0.5, 0.3588], ["Zn", "1b", 0, 0.5, 0], ["Zn", "2n", 0.058, 0.5, 0.3016], ["Zn", "2n", 0.2963, 0.5, 0.8408]], "relaxed_in": "r²SCAN", "before_relaxation": {"source": "a guess, made by putting other elements into a structure that a learned potential had relaxed, and scaling its cell", "space_group": "P2/m", "cell": {"a": 6.847, "b": 3.214, "c": 8.779, "beta": 93.37}, "sites": [["Zr", "2m", 0.2681, 0, 0.5505], ["Zr", "2m", 0.34, 0, 0.1414], ["Co", "2n", 0.4359, 0.5, 0.3573], ["Zn", "1b", 0, 0.5, 0], ["Zn", "2n", 0.0525, 0.5, 0.3101], ["Zn", "2n", 0.3031, 0.5, 0.8449]]}}, "run_times": {"relaxation_and_ground_state": ["The learned potential PET-OMat, first guess at the structure, which DFT may not use (11 atoms): 8 s on 4 vCPUs (AMD EPYC).", "r²SCAN single point, 6 runs (11 atoms): from 17 s (240 k-points, light settings) to 27 s (48 k-points, spin-polarised) on 4 vCPUs (AMD EPYC), summing to 2.0 min.", "r²SCAN single point, 28 runs: from 9 s (11 atoms, 240 k-points, spin-polarised, light settings) to 52 s (22 atoms, 240 k-points, spin-polarised) on 16 vCPUs (AMD EPYC), summing to 13 min.", "r²SCAN relaxation, 4 runs: from 19 s (11 atoms, 192 k-points, 6 steps) to 64 s (22 atoms, 120 k-points, spin-polarised, 7 steps) on 16 vCPUs (AMD EPYC), summing to 3.0 min.", "r²SCAN single point, 3 runs (22 atoms, 120 k-points, spin-polarised, light settings): 3.0 to 4.2 min each on 16 vCPUs (AMD EPYC), summing to 10 min.", "r²SCAN single point with band energies (22 atoms, 256 k-points, bands at 186 k-points, spin-polarised): 2.0 min on 16 vCPUs (AMD EPYC).", "Together these used 7.7 vCPU-hours."]}}